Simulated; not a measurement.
{"formula": "Sc2MgHf", "space_group": "R3m", "property": "electric field gradients and quadrupole couplings", "method": {"name": "r²SCAN", "program": "dft", "known_error": "In our tests on 74 crystals, none a known magnet or with a U, 83 quadrupole couplings lay typically 10% from the measured ones, but small ones can be far off, and in four salts with nearly degenerate d orbitals Fe's Mössbauer splittings were mostly 1.6 to 3 times too large."}, "notes": ["The gradients are for atoms at rest. Vzz is the tensor's principal value of largest size. A coupling is the size of eQVzz/h, for the isotope's tabulated quadrupole moment Q (Stone, IAEA, INDC(NDS)-0833, 2021). A site's number counts its element's sites in the structure's order.", "Spin–orbit coupling is left out, which can move the gradients at and beside Hf. In our tests it moved some heavy elements' by next to nothing, and Bi's in Bi₂Se₃ by over half.", "The gradients are those of the magnetic state, whose order, uneven filling of the orbitals or slight distortion can give a site a gradient or an asymmetry that the structure's symmetry forbids. Where it makes a site's atoms differ, the largest is given. An NQR line leaves out the hyperfine field of that order, which would split it."], "caution": "Some of these results are doubtful; see the notes after them.", "values": {"sites": {"Sc1": {"Vzz_1e21_V_per_m2": -0.88, "asymmetry": 0.0, "Vzz_axis": "along c", "isotope": "45Sc", "quadrupole_coupling_size_MHz": 4.69, "highest_NQR_line_MHz": 1.0}, "Sc2": {"Vzz_1e21_V_per_m2": -0.61, "asymmetry": 0.0, "Vzz_axis": "along c", "isotope": "45Sc", "quadrupole_coupling_size_MHz": 3.26, "highest_NQR_line_MHz": 0.699}, "Mg": {"Vzz_1e21_V_per_m2": -1.43, "asymmetry": 0.0, "isotope": "25Mg", "quadrupole_coupling_size_MHz": 6.88, "highest_NQR_line_MHz": 2.06}, "Hf": {"Vzz_1e21_V_per_m2": 14.4, "asymmetry": 0.0, "isotope": "177Hf", "quadrupole_coupling_size_MHz": 1173, "highest_NQR_line_MHz": 251}}}, "structure": {"cell": {"a": 3.222, "c": 31.744}, "sites": [["Sc", "3a", 0, 0, 0], ["Sc", "3a", 0, 0, 0.1741], ["Mg", "3a", 0, 0, 0.4207], ["Hf", "3a", 0, 0, 0.5866]], "relaxed_in": "r²SCAN", "starting_structure": "a calculated one from the Alexandria database"}, "ground_state": {"method": "r²SCAN", "program": "dft", "energy_above_hull_meV_per_atom": 69, "magnetic_order": "antiferromagnetic", "kind_of_order_is_decided_in_this_method": false}, "notes_on_the_results": {"notes": ["At Mg and Hf, a coarser mesh of k-points may change the gradient by up to a quarter, or by 0.04 × 10²¹ V/m² where it is small.", "The remaining notes are on the crystal's structure and ground state.", "Another structure of this formula, one from OQMD in space group P4/mmm, lies 65 meV per atom below the crystal.", "The magnetic order is undecided, since the lowest states are too close to rank with confidence. DFT often gives a metal weak moments that the real one lacks, so this one's may not be real."]}, "run_times": {"this_property": ["r²SCAN single point with electric field gradients, 2 runs (8 atoms, spin-polarised): 2.4 min (2,700 k-points) and 3.4 min (1,024 k-points) on 16 vCPUs (Intel Xeon)."]}}